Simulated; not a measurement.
{"formula": "P3N5", "space_group": "C2/c", "property": "surface energy and band edges", "of": {"face": "(1 1 0)", "termination": "half a plane of P2N4, with P at 0.70 Å beneath it as cut"}, "method": {"name": "r²SCAN on a slab, with HSE06 for the band edges that are marked so", "program": "dft", "known_error": "In our tests on ten faces, ionisation energies were on average 0.4 eV off in HSE06 and 0.8 in r²SCAN, and up to 1.1 and 1.7 too low (MgO), and seven faces' affinities 0.3 and 0.4 eV off on average, and up to 0.9 and 1.2; the surface energy is untested."}, "notes": ["The band edges are the crystal's own, and leave out the face's states in the gap.", "The cut leaves half of one plane on each side, and a face that ends in a whole plane can have very different values.", "The cut breaks 9.3 P–N (1.67 to 1.71 Å) bonds per nm², for the two new faces together.", "The slab is bare and stoichiometric. A learned potential (PET-OMat) chose its cut and starting positions, from which r²SCAN relaxed it, with its middle held. A reconstruction may have been missed.", "The remaining notes are on the crystal's structure and ground state.", "A measured crystal that otherwise matches it is reported with a distortion to a lower symmetry, which the calculated one lacks.", "The gap in r²SCAN is typically 20 to 30% too narrow, by our tests."], "caution": "Some of these results are doubtful; see the notes after them.", "values": {"surface_energy_J_per_m2": 1.41, "ionisation_energy_eV": 6.33, "electron_affinity_eV": 2.18, "ionisation_energy_hse06_eV": 6.96, "electron_affinity_hse06_eV": 1.9, "gap_at_face_eV": 2.58, "empty_surface_states_below_conduction_bottom_eV": 1.57, "tensile_surface_stress_averaged_over_directions_N_per_m": 1.6, "outer_atoms_move_out_from_slab_middle_A": {"P": -0.4, "N": -0.15}}, "structure": {"cell": {"a": 8.132, "b": 5.862, "c": 9.183, "beta": 115.73}, "sites": [["P", "4e", 0, 0.4825, 0.25], ["P", "8f", 0.134, 0.2041, 0.0551], ["N", "4a", 0, 0, 0], ["N", "8f", 0.1315, 0.3612, 0.1914], ["N", "8f", 0.1448, 0.3554, 0.9001]], "relaxed_in": "r²SCAN", "starting_structure": "a measured one from the Crystallography Open Database", "slab": {"atoms": 80, "thickness_A": 22.9, "surface_cell": {"a": 5.01, "b": 8.78, "gamma": 101.7}}}, "ground_state": {"method": "r²SCAN", "program": "dft", "energy_above_hull_meV_per_atom": 0, "magnetic_order": "none"}, "notes_on_the_results": {"notes": ["Relaxing moves P atoms by up to 1.1 Å, so the values are of a face that has rearranged, and may no longer end as it was cut.", "The remaining notes are on the crystal's structure and ground state.", "The crystal's relaxation began in space group Cc with 16 atoms in the primitive cell, and ended within 0.03 Å of the higher symmetry of space group C2/c."]}, "run_times": {"this_property": ["The learned potential PET-OMat, first guess at the structure, which DFT may not use (16 atoms): 14 s on 4 vCPUs (AMD EPYC).", "The learned potential PET-OMat, screening and relaxations of candidate slabs, 3 runs (at most 128 atoms): from 3.1 min (1 face) to 14 min (13 faces) on 16 vCPUs, summing to 25 min.", "r²SCAN relaxation in a fixed cell, 7 runs (cell with vacuum): from 19 s (48 atoms, 6 k-points, 5 steps) to 9.9 min (160 atoms, 21 k-points, 13 steps) on 16 vCPUs (AMD EPYC), summing to 18 min.", "r²SCAN single point, 9 runs: from 10 s (48 atoms, 6 k-points, cell with vacuum) to 6.6 min (160 atoms, 40 k-points, cell with vacuum) on 16 vCPUs (AMD EPYC), summing to 15 min.", "r²SCAN single point, 3 runs: from 15 s (16 atoms, 72 k-points) to 27 s (48 atoms, 6 k-points, cell with vacuum) on 4 vCPUs (AMD EPYC), summing to 60 s.", "r²SCAN single point with band energies, 3 runs (cell with vacuum): from 52 s (80 atoms, 12 k-points, bands at 18 k-points) to 9.9 min (160 atoms, 40 k-points, bands at 22 k-points) on 16 vCPUs (AMD EPYC), summing to 12 min.", "r²SCAN single point with band energies, 2 runs (16 atoms, bands at 1 k-point): 9 s (48 k-points) and 11 s (30 k-points) on 4 vCPUs (AMD EPYC).", "HSE06 single point with band energies (16 atoms, 30 k-points, bands at 2 k-points): 14 s on 16 vCPUs (AMD EPYC).", "HSE06 single point, 3 runs (cell with vacuum): from 42 s (48 atoms, 6 k-points) to 7.2 min (96 atoms, 8 k-points) on 16 vCPUs (AMD EPYC), summing to 9.1 min.", "Together these used 21 vCPU-hours.", "These runs were for 3 cuts of its faces together."]}}